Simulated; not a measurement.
{"formula": "Li2V3SbO8", "space_group": "R-3m", "property": "altermagnetism and spin splitting", "method": {"name": "r²SCAN+U (U = 1 eV on V)", "program": "dft", "known_error": "Its classing of a given order agreed with a second analysis for all 137 antiferromagnets in our tests, so it is as sure as the calculated order and structure."}, "notes": ["The values leave out spin–orbit coupling.", "The remaining notes are on the crystal's structure and ground state.", "In our tests on oxides, the gap in r²SCAN with a U missed measured ones by 0.5 eV on average, and was about as often too wide as too narrow.", "r²SCAN+U can choose the wrong magnetic order, or give one to a crystal that really has none."], "caution": "The crystal's structure or ground state is in some doubt; see the notes after the results.", "values": {"is_altermagnet": false, "largest_spin_moment_within_a_sphere_μB": 1.52, "best_other_order_less_best_altermagnet_meV_per_magnetic_atom": -34}, "structure": {"cell": {"a": 5.918, "c": 15.035}, "sites": [["Li", "6c", 0, 0, 0.3694], ["V", "9d", 0.5, 0, 0.5], ["Sb", "3a", 0, 0, 0], ["O", "6c", 0, 0, 0.2342], ["O", "18h", 0.1514, 0.8486, 0.0842]], "relaxed_in": "r²SCAN+U (U = 1 eV on V)", "starting_structure": "a calculated one from the Materials Project"}, "ground_state": {"method": "r²SCAN+U", "program": "dft", "energy_above_hull_meV_per_atom": 10, "magnetic_order": "antiferromagnetic"}, "notes_on_the_results": {"notes": ["In the calculated order, spins are parallel out to 5.13 Å, and opposed in all of the V–V pairs at 5.29 Å and in none at 5.92 Å. The real crystal's pattern can be another.", "It isn't an altermagnet, since a translation takes one spin's atoms to the other's, which makes the two spins' bands the same at every k-point. Of the orders that were searched, the best altermagnet lies 34 meV per V higher. That compares the best order of each sort on the structure and k-points of the search's rougher runs, and so leaves out what each gains by relaxing.", "The remaining notes are on the crystal's structure and ground state.", "The crystal's relaxation began in space group P2/c with 28 atoms in the primitive cell, and ended within 0.03 Å of the higher symmetry of space group R-3m.", "Another structure of this formula, one from the Materials Project in space group P31c, lies 10 meV per atom below the crystal."]}}